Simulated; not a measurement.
{"formula": "BaNi4O8", "space_group": "R-3m", "property": "magnetic ordering temperature, exchange couplings and magnons", "method": {"name": "r²SCAN+U (U = 2.4 eV on Ni) fit to collinear orders' energies, with a classical Monte Carlo", "program": "The DFT code and UppASD 6.0.2", "known_error": "On oxides and fluorides with a U it was mostly too low, and came within a quarter of the measured ordering temperature for 7 of 9 in our first test but only 1 of 11 in a second, where it gave 0.1 to 2 times the measured one, and it was far too high for a ferromagnetic iodide."}, "notes": ["The couplings are from the energies of collinear orders, with the relaxed crystal held. 6 runs were made, in cells of up to 26 atoms. The k-meshes have 50 to 60 points.", "They are fitted to E = −Σ J e·e over pairs of unit vectors, so a positive J favours parallel spins. There are 3 couplings, out to 9.1 Å, which take in those of longer bonds. They have as many terms as there are energies, so nothing tests the fit.", "The Curie–Weiss temperature is much rougher than an ordering temperature, and can have the wrong sign where couplings compete.", "A coupling's neighbours are the number of such pairs that an atom of its first site has, on average.", "With the same couplings, quantum spins S would have mean-field and Curie–Weiss temperatures (S + 1)/S times as large as these classical ones.", "With a U the couplings and magnons may still be too strong. Classical spins order too low, which can hide that in the temperature.", "An element's sites are numbered as they come in the structure.", "The remaining notes are on the crystal's structure and ground state.", "In our tests on oxides of divalent Mn or Ni, the gap in r²SCAN with a U was mostly too narrow, by up to 1.8 eV.", "r²SCAN+U can choose the wrong magnetic order, or give one to a crystal that really has none."], "caution": "Some of these results are doubtful; see the notes after them.", "structure": {"cell": {"a": 5.674, "c": 19.098}, "sites": [["Ba", "3a", 0, 0, 0], ["Ni", "3b", 0, 0, 0.5], ["Ni", "9d", 0.5, 0, 0.5], ["O", "6c", 0, 0, 0.2167], ["O", "18h", 0.1565, 0.8435, 0.1151]], "relaxed_in": "r²SCAN+U (U = 2.4 eV on Ni)", "starting_structure": "a calculated one from the Materials Project"}, "values": {"neel_temperature_K": 4.5, "mean_field_temperature_K": 6.5, "curie_weiss_temperature_K": -10.0, "model_keeps_the_order": true, "magnon_bandwidth_meV": 2.1, "mean_spins_with_what_they_induce_μB": {"Ni1": 2.0}, "chief_couplings": [{"pair": "Ni1–Ni1", "distance_Å": 5.67, "neighbours": 6, "spins": "67% opposed", "J_meV": -0.23}, {"pair": "Ni1–Ni1", "distance_Å": 7.16, "neighbours": 6, "spins": "33% opposed", "J_meV": 0.0}, {"pair": "Ni1–Ni1", "distance_Å": 9.13, "neighbours": 6, "spins": "opposed", "J_meV": -0.2}]}, "ground_state": {"method": "r²SCAN+U", "program": "dft", "energy_above_hull_meV_per_atom": 41, "magnetic_order": "antiferromagnetic"}, "notes_on_the_results": {"notes": ["All of one atom's couplings add up to: Ni1 +1.67 meV. In such a sum each counts as positive where it favours this order. In the model, parallel spins lie 2.1 meV per spin above this order, with the structure held.", "In the model this order is stable against every small turn, so no spiral, canting or other order lies lower.", "The order's stiffness depends on distant couplings, which stand in for all longer ones, so the Monte Carlo's figure is rough.", "The magnons are from linear spin-wave theory without anisotropy, and long waves travel at 1.5 km/s in the fastest direction and 0.95 in the slowest. But the long waves depend too much on distant couplings for that to be given as a value."]}, "run_times": {"this_property": ["r²SCAN+U single point, 4 runs (26 atoms, 60 k-points, spin-polarised): 42 to 67 s each on 16 vCPUs, summing to 3.9 min.", "r²SCAN+U single point, 2 runs (26 atoms, 50 k-points, spin-polarised): 59 to 65 s each on 4 vCPUs (AMD EPYC).", "UppASD, classical Heisenberg Monte Carlo temperature scan with the model's ground state and spin waves (2 spins and 18 couplings per cell, supercells of some thousands of spins): 14 s on 16 vCPUs (Intel Xeon).", "Together these used 74 vCPU-minutes."]}}